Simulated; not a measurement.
{"formula": "Li2NiCoF6", "space_group": "R3", "property": "effective masses", "method": {"name": "r²SCAN+U without spin–orbit coupling or phonons, as the bare bands' conductivity masses, averaged over each edge's carriers at 300 K", "program": "The DFT code and BoltzTraP2 26.3.1"}, "notes": ["A carrier's mass is the harmonic mean over directions.", "The distance to the next band is the least at one k-point, among the states within 0.1 eV of the edge.", "A density-of-states mass is that of one band with both spins which would hold as many carriers.", "The moments are held in their order, which a real crystal may have lost at 300 K. Another order, even of nearly the same energy, can halve or double a heavy mass.", "Values are capped at 50 mₑ. A heavier mass is only rough, and the interpolation's noise can make it far too light.", "These masses can depend strongly on the U, and with the same U two codes differed by a quarter in one of our tests. Real carriers in such a crystal may hop as small polarons, which are left out.", "Coordinates of k are in the reciprocal axes of the conventional cell.", "The remaining notes are on the crystal's structure and ground state.", "In our tests on five chlorides and bromides, the gap in r²SCAN with a U was up to 1.5 eV too narrow. We have tested no fluoride, whose gap may be several eV too narrow.", "r²SCAN+U can choose the wrong magnetic order, or give one to a crystal that really has none."], "caution": "Some of these results are doubtful; see the notes after them.", "values": {"electron_mass_mₑ": "over 50", "electron_masses_by_direction_mₑ": {"in the ab plane": "over 50", "along c": "over 50"}, "electron_density_of_states_mass_mₑ": 46, "effective_density_of_conduction_states_at_300_K_per_cm3": 7.9e+21, "conduction_bottom_at": "near k = (0.29, 0.33, 0.33)", "distance_to_the_next_conduction_band_of_its_spin_eV": 1.01, "distance_to_the_conduction_bottom_of_the_other_spin_eV": 0.26, "hole_mass_mₑ": 15, "hole_masses_by_direction_mₑ": {"in the ab plane": 16, "along c": 14}, "hole_density_of_states_mass_mₑ": 16, "effective_density_of_valence_states_at_300_K_per_cm3": 1.6e+21, "valence_top_at": "near k = (0, 0, 0.46)", "distance_to_the_next_valence_band_of_its_spin_eV": 0.0, "distance_to_the_valence_top_of_the_other_spin_eV": 0.75}, "structure": {"cell": {"a": 5.066, "c": 13.758}, "sites": [["Li", "3a", 0, 0, 0], ["Li", "3a", 0, 0, 0.4979], ["Ni", "3a", 0, 0, 0.7031], ["Co", "3a", 0, 0, 0.2065], ["F", "9b", 0.0228, 0.6702, 0.7755], ["F", "9b", 0.0234, 0.3608, 0.2761]], "relaxed_in": "r²SCAN+U (U = 2.4 eV on Ni and 2.3 eV on Co)", "starting_structure": "a calculated one from the Alexandria database"}, "ground_state": {"method": "r²SCAN+U", "program": "dft", "energy_above_hull_meV_per_atom": 14, "magnetic_order": "ferrimagnetic"}, "notes_on_the_results": {"notes": ["Electrons, whose edge lies at a point near k = (0.29, 0.33, 0.33): 1100 mₑ in the ab plane and 20000 along c, with a harmonic mean of 1600. Their density-of-states mass, that of one band with both spins which would hold as many carriers as all their valleys do, is 46.5 mₑ. At the edge's own wavevector, the next band of its spin lies 1.10 eV higher. Among the states within 0.1 eV of the edge, that vertical distance falls to about 1.01 eV. The other spin's edge lies about 0.26 eV higher."], "on_the_method": {"known_error": "We have no test on magnets or on bands as narrow as its electrons' and holes', whose masses depend strongly on the functional and the U, and whose real carriers often hop as small polarons."}}, "run_times": {"this_property": ["r²SCAN+U single point with band energies, 6 runs (10 atoms, 432 k-points, spin-polarised): from 11 s (bands at 163 k-points) to 39 s (bands at 320 k-points) on 16 vCPUs (Intel Xeon), summing to 2.0 min.", "BoltzTraP2, band interpolation and Boltzmann transport (10 atoms, 5 bands, 216 irreducible k-points): 9 s on 4 vCPUs (Intel Xeon).", "Together these used 33 vCPU-minutes."]}}